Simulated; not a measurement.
{"series": "one dangling bond's passivants (at H104, a dangling bond on Ge, backed by three O) in a stack of GeO₂ on Ge(001), by the passivant", "what_changes": "the passivant", "about": "These values are gathered from the members' own records, and the series may have further members that aren't given here. A pair of members is compared in the methods that have both. The methods disagree on it if two put it in opposite orders, each by more than any stated margin, and it's otherwise too close to tell if one is within that margin. Signs are counted likewise. A percentage is null where the mean size is within the margin. Agreement between methods doesn't show that they're right.", "quantities": [{"quantity": "the energy that passivation takes up, in eV, with atoms exchanged with their elements and the Fermi level at mid-gap in Ge", "methods_and_checks": ["Plane-wave PAW DFT, with waves that fade out about a cutoff of 510 eV and end at 561, the one k-point (¼, ¼, ¼) and 0.01 eV of Gaussian smearing. The meta-GGA r²SCAN and the screened hybrid HSE06 each relaxed all the atoms, at a fixed lattice. The learned potential PET-MAD proposed the forms. Each defect is in its lowest held charge, and a group such as OH is whole unless a note says otherwise. A layer's band edges are calculated apart, in the same functional on a k-mesh, and lined up by the potential at its inner atoms. They are the bulk material's, and lack a thin layer's confinement, though a monolayer's are those of the lone sheet. A crystal's have r²SCAN's shift from spin–orbit coupling, which nothing else has, and a glass's lie in the tails of its bands. Against 10 measured activation energies of H₂'s reaction with dangling bonds and of the H's loss, with zero-point terms, HSE06 was 0.35 eV off on average (16% of their size). That missed our marks, but beat predicting no change between like cases. The others' mean misses were: HISS 0.36 eV (17%), r²SCAN 0.39 eV (18%). At the Si and Ge of a channel, its barriers counted from H₂ in the gas were on average 0.33 eV too low (21%), and its energies to free an H atom 0.48 eV too high (18%). Some of the measured barriers count from H₂ dissolved in the oxide, which could move that first error by 0.1 eV (6%) either way. Those are all in Si, SiGe, SiC or SiO₂, and no other material's, passivant's or step's energy was checked. r²SCAN's anharmonic X–H stretches were on average 2.6% from 12 measured ones, some of them on free surfaces. That failed our check, as it did no better between like cases than predicting no change. Against 10 measured levels of dangling bonds at Si and SiC under SiO₂, HSE06 was 0.58 eV off on average (28% of the gap). That failed our check, as it did no better between like cases than predicting no change. On Si its +1/0 levels were on average 0.31 eV too low (28%), and its 0/−1 levels 0.13 eV too high (12%). On SiC those of a C adatom over a second-layer C, which may not be the measured centre, were 2.01 eV too high (62%). Against 46 measured levels of main-group defects in bulk crystals, placed in the middle of such stacks' channels, HSE06 gave a value for 43, and was 0.13 eV off on average (7% of the gap). That missed our marks, but beat predicting no change between like cases. Against 24 measured levels of transition metals placed likewise, HSE06 was 0.18 eV off on average (13% of the gap). That passed our check. Against 9 measured levels in insulators, which are less surely assigned, HSE06 gave a value for 7, and was 0.54 eV off on average (8% of the insulator's calculated gap), mostly too low. That missed our marks, but beat predicting no change between like cases. Against 36 measured valence offsets at insulators, HSE06 was 0.73 eV off on average (36% of their size), mostly too low. That missed our marks, but beat predicting no change between like cases. HSE06's isotropic hyperfine couplings were a median of 22% from 9 measured ones. That missed our marks, but beat predicting no change between like cases. For GeO₂ on Ge(001), the HSE06 barrier for holes from Ge into amorphous GeO₂, as a mean over its interfaces, is 0.64 eV (16%) under the median of 3 laboratories' measurements, which span 0.9 eV. "], "members": [{"member": "Al in place of the Ge", "note": "Bare: In r²SCAN charge 0 lies 0.48 eV lower, by its relaxation alone, once the defect has moved to a site nearby, which isn't counted here. With the passivant: In HSE06 these atoms have left their sites in the clean stack, by up to 1.5 Å: in charge 0, Al194. The energies and levels of such a charge include that rearrangement.", "HSE06": -4.27, "HISS": -4.58, "r²SCAN": -4.4}, {"member": "As in place of the Ge", "note": "Bare: In r²SCAN charge 0 lies 0.48 eV lower, by its relaxation alone, once the defect has moved to a site nearby, which isn't counted here.", "HSE06": -0.55, "HISS": -0.56, "r²SCAN": -0.46}, {"member": "B in place of the Ge", "note": "Bare: In r²SCAN charge 0 lies 0.48 eV lower, by its relaxation alone, once the defect has moved to a site nearby, which isn't counted here.", "HSE06": -3.57, "HISS": -3.74, "r²SCAN": -3.39}, {"member": "Br", "note": "The stack was built round an H atom at this site, so a larger passivant may have less room than one that was there as the insulator grew. Bare: In r²SCAN charge 0 lies 0.48 eV lower, by its relaxation alone, once the defect has moved to a site nearby, which isn't counted here.", "HSE06": -1.45, "HISS": -1.72, "r²SCAN": -1.61}, {"member": "Cl", "note": "The stack was built round an H atom at this site, so a larger passivant may have less room than one that was there as the insulator grew. Bare: In r²SCAN charge 0 lies 0.48 eV lower, by its relaxation alone, once the defect has moved to a site nearby, which isn't counted here.", "HSE06": -2.06, "HISS": -2.33, "r²SCAN": -2.18}, {"member": "F", "note": "The stack was built round an H atom at this site, so a larger passivant may have less room than one that was there as the insulator grew. Bare: In r²SCAN charge 0 lies 0.48 eV lower, by its relaxation alone, once the defect has moved to a site nearby, which isn't counted here.", "HSE06": -4.36, "HISS": -4.7, "r²SCAN": -4.37}, {"member": "H", "note": "Bare: In r²SCAN charge 0 lies 0.48 eV lower, by its relaxation alone, once the defect has moved to a site nearby, which isn't counted here.", "HSE06": -1.28, "HISS": -1.43, "r²SCAN": -1.2}, {"member": "NH₂", "note": "The stack was built round an H atom at this site, so a larger passivant may have less room than one that was there as the insulator grew. Bare: In r²SCAN charge 0 lies 0.48 eV lower, by its relaxation alone, once the defect has moved to a site nearby, which isn't counted here. With the passivant: In charge 0 the atoms ended in different forms in HSE06 and r²SCAN, so part of their difference is one of structure.", "HSE06": -2.08, "HISS": -2.4, "r²SCAN": -2.08}, {"member": "O", "note": "The stack was built round an H atom at this site, so a larger passivant may have less room than one that was there as the insulator grew. In HSE06 the passivant isn't only a cap, as it also bonds to other atoms: in charge +1, 0 and −1, Ge100. Such a charge's energies aren't those of one bond. Bare: In r²SCAN charge 0 lies 0.48 eV lower, by its relaxation alone, once the defect has moved to a site nearby, which isn't counted here. With the passivant: In HSE06's charge 0 and −1 the defect's rebonding has left Ge6 short of a bond, about 5 Å away and 1.4 Å into the Ge from interface 2, Ge(001) under GeO₂. In charge 0 an unpaired electron is centred there. A carrier on such an atom counts as staying at the defect, but the place given doesn't follow it there.", "HSE06": -2.43, "HISS": -2.55, "r²SCAN": -2.54}, {"member": "OH", "note": "The stack was built round an H atom at this site, so a larger passivant may have less room than one that was there as the insulator grew. Bare: In r²SCAN charge 0 lies 0.48 eV lower, by its relaxation alone, once the defect has moved to a site nearby, which isn't counted here.", "HSE06": -3.9, "HISS": -4.24, "r²SCAN": -3.88}, {"member": "P in place of the Ge", "note": "Bare: In r²SCAN charge 0 lies 0.48 eV lower, by its relaxation alone, once the defect has moved to a site nearby, which isn't counted here.", "HSE06": -1.65, "HISS": -1.74, "r²SCAN": -1.47}, {"member": "Sb in place of the Ge", "note": "Bare: In r²SCAN charge 0 lies 0.48 eV lower, by its relaxation alone, once the defect has moved to a site nearby, which isn't counted here.", "HSE06": -0.57, "HISS": -0.59, "r²SCAN": -0.66}], "agreement": {"margin": 0.05, "all methods": {"on_each_member's_sign": {"agree": 12, "disagree": 0}, "on_each_pair's_order": {"agree": 62, "disagree": 2, "too_close_to_tell": 2}}, "HISS against HSE06": {"on_each_member's_sign": {"agree": 12, "disagree": 0}, "on_each_pair's_order": {"agree": 63, "disagree": 0, "too_close_to_tell": 3}, "mean_difference": -0.201, "mean_absolute_difference_as_percent_of_the_mean_size": 8.6, "mean_absolute_difference_in_changes_between_members_as_percent_of_their_mean_size": 8.9}, "r²SCAN against HSE06": {"on_each_member's_sign": {"agree": 12, "disagree": 0}, "on_each_pair's_order": {"agree": 62, "disagree": 1, "too_close_to_tell": 3}, "mean_difference": -0.00583, "mean_absolute_difference_as_percent_of_the_mean_size": 4.2, "mean_absolute_difference_in_changes_between_members_as_percent_of_their_mean_size": 8.7}}}, {"quantity": "the binding energy against the free atoms or radicals, in eV, with the Fermi level at mid-gap in Ge", "methods_and_checks": ["Plane-wave PAW DFT, with waves that fade out about a cutoff of 510 eV and end at 561, the one k-point (¼, ¼, ¼) and 0.01 eV of Gaussian smearing. The meta-GGA r²SCAN and the screened hybrid HSE06 each relaxed all the atoms, at a fixed lattice. The learned potential PET-MAD proposed the forms. Each defect is in its lowest held charge, and a group such as OH is whole unless a note says otherwise. A layer's band edges are calculated apart, in the same functional on a k-mesh, and lined up by the potential at its inner atoms. They are the bulk material's, and lack a thin layer's confinement, though a monolayer's are those of the lone sheet. A crystal's have r²SCAN's shift from spin–orbit coupling, which nothing else has, and a glass's lie in the tails of its bands. Against 10 measured activation energies of H₂'s reaction with dangling bonds and of the H's loss, with zero-point terms, HSE06 was 0.35 eV off on average (16% of their size). That missed our marks, but beat predicting no change between like cases. The others' mean misses were: HISS 0.36 eV (17%), r²SCAN 0.39 eV (18%). At the Si and Ge of a channel, its barriers counted from H₂ in the gas were on average 0.33 eV too low (21%), and its energies to free an H atom 0.48 eV too high (18%). Some of the measured barriers count from H₂ dissolved in the oxide, which could move that first error by 0.1 eV (6%) either way. Those are all in Si, SiGe, SiC or SiO₂, and no other material's, passivant's or step's energy was checked. r²SCAN's anharmonic X–H stretches were on average 2.6% from 12 measured ones, some of them on free surfaces. That failed our check, as it did no better between like cases than predicting no change. Against 10 measured levels of dangling bonds at Si and SiC under SiO₂, HSE06 was 0.58 eV off on average (28% of the gap). That failed our check, as it did no better between like cases than predicting no change. On Si its +1/0 levels were on average 0.31 eV too low (28%), and its 0/−1 levels 0.13 eV too high (12%). On SiC those of a C adatom over a second-layer C, which may not be the measured centre, were 2.01 eV too high (62%). Against 46 measured levels of main-group defects in bulk crystals, placed in the middle of such stacks' channels, HSE06 gave a value for 43, and was 0.13 eV off on average (7% of the gap). That missed our marks, but beat predicting no change between like cases. Against 24 measured levels of transition metals placed likewise, HSE06 was 0.18 eV off on average (13% of the gap). That passed our check. Against 9 measured levels in insulators, which are less surely assigned, HSE06 gave a value for 7, and was 0.54 eV off on average (8% of the insulator's calculated gap), mostly too low. That missed our marks, but beat predicting no change between like cases. Against 36 measured valence offsets at insulators, HSE06 was 0.73 eV off on average (36% of their size), mostly too low. That missed our marks, but beat predicting no change between like cases. HSE06's isotropic hyperfine couplings were a median of 22% from 9 measured ones. That missed our marks, but beat predicting no change between like cases. For GeO₂ on Ge(001), the HSE06 barrier for holes from Ge into amorphous GeO₂, as a mean over its interfaces, is 0.64 eV (16%) under the median of 3 laboratories' measurements, which span 0.9 eV. "], "members": [{"member": "Br", "note": "The stack was built round an H atom at this site, so a larger passivant may have less room than one that was there as the insulator grew. Bare: In r²SCAN charge 0 lies 0.48 eV lower, by its relaxation alone, once the defect has moved to a site nearby, which isn't counted here.", "HSE06": 2.59, "HISS": 2.78, "r²SCAN": 2.76}, {"member": "Cl", "note": "The stack was built round an H atom at this site, so a larger passivant may have less room than one that was there as the insulator grew. Bare: In r²SCAN charge 0 lies 0.48 eV lower, by its relaxation alone, once the defect has moved to a site nearby, which isn't counted here.", "HSE06": 3.36, "HISS": 3.54, "r²SCAN": 3.48}, {"member": "F", "note": "The stack was built round an H atom at this site, so a larger passivant may have less room than one that was there as the insulator grew. Bare: In r²SCAN charge 0 lies 0.48 eV lower, by its relaxation alone, once the defect has moved to a site nearby, which isn't counted here.", "HSE06": 5.14, "HISS": 5.35, "r²SCAN": 5.23}, {"member": "H", "note": "Bare: In r²SCAN charge 0 lies 0.48 eV lower, by its relaxation alone, once the defect has moved to a site nearby, which isn't counted here.", "HSE06": 3.55, "HISS": 3.69, "r²SCAN": 3.53}, {"member": "NH₂", "note": "The stack was built round an H atom at this site, so a larger passivant may have less room than one that was there as the insulator grew. Bare: In r²SCAN charge 0 lies 0.48 eV lower, by its relaxation alone, once the defect has moved to a site nearby, which isn't counted here. With the passivant: In charge 0 the atoms ended in different forms in HSE06 and r²SCAN, so part of their difference is one of structure.", "HSE06": 3.56, "HISS": 3.75, "r²SCAN": 3.56}, {"member": "O", "note": "The stack was built round an H atom at this site, so a larger passivant may have less room than one that was there as the insulator grew. In HSE06 the passivant isn't only a cap, as it also bonds to other atoms: in charge +1, 0 and −1, Ge100. Such a charge's energies aren't those of one bond. Bare: In r²SCAN charge 0 lies 0.48 eV lower, by its relaxation alone, once the defect has moved to a site nearby, which isn't counted here. With the passivant: In HSE06's charge 0 and −1 the defect's rebonding has left Ge6 short of a bond, about 5 Å away and 1.4 Å into the Ge from interface 2, Ge(001) under GeO₂. In charge 0 an unpaired electron is centred there. A carrier on such an atom counts as staying at the defect, but the place given doesn't follow it there.", "HSE06": 5.15, "HISS": 5.08, "r²SCAN": 5.37}, {"member": "OH", "note": "The stack was built round an H atom at this site, so a larger passivant may have less room than one that was there as the insulator grew. Bare: In r²SCAN charge 0 lies 0.48 eV lower, by its relaxation alone, once the defect has moved to a site nearby, which isn't counted here.", "HSE06": 4.29, "HISS": 4.47, "r²SCAN": 4.33}], "agreement": {"margin": 0.05, "all methods": {"on_each_member's_sign": {"agree": 7, "disagree": 0}, "on_each_pair's_order": {"agree": 18, "disagree": 1, "too_close_to_tell": 2}}, "HISS against HSE06": {"on_each_member's_sign": {"agree": 7, "disagree": 0}, "on_each_pair's_order": {"agree": 19, "disagree": 0, "too_close_to_tell": 2}, "mean_difference": 0.146, "mean_absolute_difference_as_percent_of_the_mean_size": 4.2, "mean_absolute_difference_in_changes_between_members_as_percent_of_their_mean_size": 7.9}, "r²SCAN against HSE06": {"on_each_member's_sign": {"agree": 7, "disagree": 0}, "on_each_pair's_order": {"agree": 18, "disagree": 0, "too_close_to_tell": 3}, "mean_difference": 0.0886, "mean_absolute_difference_as_percent_of_the_mean_size": 2.4, "mean_absolute_difference_in_changes_between_members_as_percent_of_their_mean_size": 9.5}}}, {"quantity": "the level +1/0 with the passivant, in eV over the valence edge of Ge", "methods_and_checks": ["Plane-wave PAW DFT, with waves that fade out about a cutoff of 510 eV and end at 561, the one k-point (¼, ¼, ¼) and 0.01 eV of Gaussian smearing. The meta-GGA r²SCAN and the screened hybrid HSE06 each relaxed all the atoms, at a fixed lattice. The learned potential PET-MAD proposed the forms. Each defect is in its lowest held charge, and a group such as OH is whole unless a note says otherwise. A layer's band edges are calculated apart, in the same functional on a k-mesh, and lined up by the potential at its inner atoms. They are the bulk material's, and lack a thin layer's confinement, though a monolayer's are those of the lone sheet. A crystal's have r²SCAN's shift from spin–orbit coupling, which nothing else has, and a glass's lie in the tails of its bands. Against 10 measured activation energies of H₂'s reaction with dangling bonds and of the H's loss, with zero-point terms, HSE06 was 0.35 eV off on average (16% of their size). That missed our marks, but beat predicting no change between like cases. The others' mean misses were: HISS 0.36 eV (17%), r²SCAN 0.39 eV (18%). At the Si and Ge of a channel, its barriers counted from H₂ in the gas were on average 0.33 eV too low (21%), and its energies to free an H atom 0.48 eV too high (18%). Some of the measured barriers count from H₂ dissolved in the oxide, which could move that first error by 0.1 eV (6%) either way. Those are all in Si, SiGe, SiC or SiO₂, and no other material's, passivant's or step's energy was checked. r²SCAN's anharmonic X–H stretches were on average 2.6% from 12 measured ones, some of them on free surfaces. That failed our check, as it did no better between like cases than predicting no change. Against 10 measured levels of dangling bonds at Si and SiC under SiO₂, HSE06 was 0.58 eV off on average (28% of the gap). That failed our check, as it did no better between like cases than predicting no change. On Si its +1/0 levels were on average 0.31 eV too low (28%), and its 0/−1 levels 0.13 eV too high (12%). On SiC those of a C adatom over a second-layer C, which may not be the measured centre, were 2.01 eV too high (62%). Against 46 measured levels of main-group defects in bulk crystals, placed in the middle of such stacks' channels, HSE06 gave a value for 43, and was 0.13 eV off on average (7% of the gap). That missed our marks, but beat predicting no change between like cases. Against 24 measured levels of transition metals placed likewise, HSE06 was 0.18 eV off on average (13% of the gap). That passed our check. Against 9 measured levels in insulators, which are less surely assigned, HSE06 gave a value for 7, and was 0.54 eV off on average (8% of the insulator's calculated gap), mostly too low. That missed our marks, but beat predicting no change between like cases. Against 36 measured valence offsets at insulators, HSE06 was 0.73 eV off on average (36% of their size), mostly too low. That missed our marks, but beat predicting no change between like cases. HSE06's isotropic hyperfine couplings were a median of 22% from 9 measured ones. That missed our marks, but beat predicting no change between like cases. For GeO₂ on Ge(001), the HSE06 barrier for holes from Ge into amorphous GeO₂, as a mean over its interfaces, is 0.64 eV (16%) under the median of 3 laboratories' measurements, which span 0.9 eV. "], "members": [{"member": "O", "note": "The stack was built round an H atom at this site, so a larger passivant may have less room than one that was there as the insulator grew. In HSE06 the passivant isn't only a cap, as it also bonds to other atoms: in charge +1, 0 and −1, Ge100. Such a charge's energies aren't those of one bond. Bare: In r²SCAN charge 0 lies 0.48 eV lower, by its relaxation alone, once the defect has moved to a site nearby, which isn't counted here. With the passivant: In HSE06's charge 0 and −1 the defect's rebonding has left Ge6 short of a bond, about 5 Å away and 1.4 Å into the Ge from interface 2, Ge(001) under GeO₂. In charge 0 an unpaired electron is centred there. A carrier on such an atom counts as staying at the defect, but the place given doesn't follow it there.", "HSE06": 0.27, "HISS": 0.39, "TASK": -0.06, "r²SCAN": 0.04}, {"member": "P in place of the Ge", "note": "Bare: In r²SCAN charge 0 lies 0.48 eV lower, by its relaxation alone, once the defect has moved to a site nearby, which isn't counted here.", "HSE06": -0.8, "HISS": -0.59, "TASK": -0.84, "r²SCAN": -0.91}], "agreement": {"margin": 0.05, "HISS against HSE06": {"on_each_member's_sign": {"agree": 2, "disagree": 0}, "on_each_pair's_order": {"agree": 1, "disagree": 0}, "mean_difference": 0.165, "mean_absolute_difference_as_percent_of_the_mean_size": 30.8, "mean_absolute_difference_in_changes_between_members_as_percent_of_their_mean_size": 8.4}, "TASK against HSE06": {"on_each_member's_sign": {"agree": 1, "disagree": 1}, "on_each_pair's_order": {"agree": 1, "disagree": 0}, "mean_difference": -0.185, "mean_absolute_difference_as_percent_of_the_mean_size": 34.6, "mean_absolute_difference_in_changes_between_members_as_percent_of_their_mean_size": 27.1}, "r²SCAN against HSE06": {"on_each_member's_sign": {"agree": 1, "disagree": 0, "too_close_to_tell": 1}, "on_each_pair's_order": {"agree": 1, "disagree": 0}, "mean_difference": -0.17, "mean_absolute_difference_as_percent_of_the_mean_size": 31.8, "mean_absolute_difference_in_changes_between_members_as_percent_of_their_mean_size": 11.2}}}]}